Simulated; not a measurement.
{"formula": "C4H5AgN2", "space_group": "P2_1/c", "property": "refractive index and optical absorption", "method": {"name": "r²SCAN+rVV10 by independent particles, moved to HSE06's gap, without excitons, local fields, phonons or spin–orbit coupling", "program": "dft", "known_error": "In our tests on 54 crystals with direct gaps over 1.2 eV, it missed the refractive index measured below the gap by 3% on average, while Abbe numbers were about a quarter too high, and absorption near the edge was often only half the measured."}, "notes": ["Local fields would lower the index and the absorption most for light polarised perpendicular to its chains.", "The remaining notes are on the crystal's structure and ground state.", "The gap in r²SCAN+rVV10 is typically 20 to 30% too narrow, by our tests."], "structure": {"cell": {"a": 7.372, "b": 5.81, "c": 12.807, "beta": 121.6}, "sites": [["Ag", "2a", 0, 0, 0], ["Ag", "2b", 0.5, 0, 0], ["C", "4e", 0.1565, 0.0655, 0.2717], ["C", "4e", 0.2646, 0.5464, 0.8818], ["C", "4e", 0.2666, 0.7368, 0.2443], ["C", "4e", 0.308, 0.5442, 0.1842], ["N", "4e", 0.1581, 0.5724, 0.685], ["N", "4e", 0.3353, 0.746, 0.3643], ["H", "4e", 0.0805, 0.2317, 0.2492], ["H", "4e", 0.1595, 0.4795, 0.1054], ["H", "4e", 0.2975, 0.4918, 0.9704], ["H", "4e", 0.3848, 0.0973, 0.7482], ["H", "4e", 0.4125, 0.598, 0.1517]], "relaxed_in": "r²SCAN+rVV10", "starting_structure": "a measured one from the Crystallography Open Database"}, "values": {"refractive_index_at_long_wavelengths": 1.85, "electronic_permittivity": 3.42, "refractive_index_at_589_nm": 1.89, "refractive_index_at_589_nm_by_polarisation": {"at 14° from a": 1.78, "along b": 1.91, "at 18° from c": 1.98}, "birefringence_at_long_wavelengths": 0.183, "birefringence_at_589_nm": 0.193, "abbe_number": 28, "onset_of_direct_absorption_at_1_per_μm_eV": 4.74, "onset_above_band_gap_eV": 0.16, "onset_of_direct_absorption_at_10_per_μm_eV": 5.05, "direct_absorption_at_589_nm_per_μm": 0, "efficiency_of_an_ideal_solar_cell_0.5_μm_thick_by_direct_absorption_percent": 0.0}, "ground_state": {"method": "r²SCAN+rVV10", "program": "dft", "energy_above_hull_meV_per_atom": 194, "magnetic_order": "none"}, "notes_on_the_results": {"notes": ["Every transition is moved up by 0.88 eV, which makes the least direct gap 4.62 eV, as in HSE06. The band gap in HSE06 is 4.58 eV, and without phonons nothing is absorbed between the two.", "The transition across r²SCAN+rVV10's least direct gap, at Γ, is weak: its Kane energy 2|p|²/m is 0.06 eV, as a mean over polarisations. The first transition at that point whose mean Kane energy is 1 eV or more lies 0.81 eV higher.", "Some polarisation reaches 1 per μm at 4.68 eV, and at 4.87 eV all of them do, a spread of 0.19 eV. The first polarisation lies along b and the last nearly perpendicular to the bc plane, 90° apart.", "Up to 12 eV, the mean ε₂, smoothed, has peaks of 3.7 at 5.8 eV, 4.5 at 6.9 eV and 2.0 at 9.8 eV.", "The onsets share the error of HSE06's gap. In our tests on crystals other than halides to which it gave 4 to 6 eV, HSE06 missed 14 measured band gaps by 0.4 eV on average, nearly always too narrow, and 28 edges of absorption by as much, either way.", "The remaining notes are on the crystal's structure and ground state.", "Its volume ends 7% smaller than in the measured structure from which it began. The calculation leaves out thermal and zero-point expansion."]}, "run_times": {"this_property": ["HSE06 single point with band energies (48 atoms, 18 k-points, bands at 8 k-points): 52 s on 16 vCPUs (AMD EPYC).", "r²SCAN+rVV10 single point with independent-particle optics, 2 runs (48 atoms, 36 k-points): 22 s (1 k-point for the optics, 72 empty bands) and 7.9 min (115 empty bands) on 16 vCPUs (AMD EPYC).", "Together these used 2.4 vCPU-hours."]}}